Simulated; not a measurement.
{"formula": "NH6AsO4", "space_group": "I-42d", "property": "relaxed structure and ground state", "method": {"name": "PBE0", "program": "dft", "in_general": "The crystal is relaxed with density functional theory in a plane-wave PAW code, using PBE0, a hybrid functional with a quarter of exact exchange, with spin. DFT starts from a learned potential's guess (PET-MAD or PET-OMat) where that lies near the starting structure, and from the starting structure too where the guess goes far. A few collinear magnetic orders are tried wherever a moment survives, and the relaxation keeps the starting symmetry unless such an order lowers it. All this is at 0 K, for perfectly ordered crystals, without zero-point energy, spin–orbit coupling, a Hubbard U or long-range dispersion forces. Here r²SCAN relaxes each crystal first and searches its magnetic orders. PBE0 then relaxes it again on a coarser k-mesh, and its energy is corrected to the usual mesh by the change that r²SCAN shows between the two. In HSE06, where we tested it, that leaves an error of about 2 meV per atom in an insulator, and up to 20 in a metal. Where both functionals give a crystal no moments and a gap of over 0.15 eV, and r²SCAN shows that the coarser mesh displaces its structure, that is corrected in the same way.", "caveats": ["In the real crystal, the H of each of the shortest hydrogen bonds lies in one of two places at random. Here it lies midway between them."]}, "structure": {"cell": {"a": 7.495, "c": 8.285}, "sites": [["N", "4a", 0, 0, 0], ["H", "8d", 0.344, 0.25, 0.125], ["H", "16e", 0.0202, 0.6118, 0.3202], ["As", "4b", 0, 0, 0.5], ["O", "16e", 0.0909, 0.6628, 0.8639]], "relaxed_in": "PBE0", "starting_structure": "a calculated one from the Materials Project", "before_relaxation": {"space_group": "I-42d", "cell": {"a": 7.633, "c": 8.01}, "sites": [["N", "4a", 0, 0, 0], ["H", "8d", 0.3428, 0.25, 0.125], ["H", "16e", 0.0155, 0.6114, 0.323], ["As", "4b", 0, 0, 0.5], ["O", "16e", 0.0913, 0.6644, 0.8693]]}}, "values": {"volume_Å3_per_atom": 9.7, "density_g_per_cm3": 2.27, "formation_energy_eV_per_atom": -0.919, "band_gap_eV": 7.08, "least_direct_gap_eV": 7.19, "magnetic_order": "none"}, "notes_on_the_results": {"notes": ["Relaxed NH₆AsO₄: space group I-42d, 24 atoms in the primitive cell, 9.70 Å³ per atom, 2.27 g/cm³", "Neighbours: N has 4 H at 1.03 Å. H1 has 2 O at 1.20 Å (175° apart). H2 has 1 N at 1.03 Å, and faces 1 O at 1.85 Å (N–H···O 162°). As has 4 O at 1.69 Å [AsO₄ tetrahedron]. O has 1 H at 1.20 Å and 1 As at 1.69 Å.", "Formation energy: −0.919 eV per atom, from N₂ molecules, H₂ molecules, grey As (space group R-3m) and O₂ molecules.", "Magnetism: no moments.", "r²SCAN had relaxed the crystal to 9.34 Å³ per atom.", "Band gap (PBE0): 7.08 eV, indirect, from a point near k = (0.36, 0.36, 0) to Γ. The least direct gap is 7.19 eV, at Γ. On this structure r²SCAN's gap is 5.07 eV, and its least direct gap is 5.17 eV. Here k is in the reciprocal axes of the conventional cell."]}, "run_times": {"this_calculation": ["r²SCAN single point, 3 runs (24 atoms): from 3 s (16 k-points) to 18 s (45 k-points, spin-polarised) on 4 vCPUs (AMD EPYC), summing to 31 s.", "r²SCAN relaxation (24 atoms, 45 k-points, 8 steps): 37 s on 4 vCPUs (AMD EPYC).", "r²SCAN relaxation (24 atoms, 192 k-points, 2 steps): 11 s on 16 vCPUs (AMD EPYC).", "PBE0 relaxation, 2 runs (24 atoms, 16 k-points): 40 s (2 steps) and 2.3 min (12 steps) on 16 vCPUs.", "r²SCAN single point with band energies, 2 runs (24 atoms, 45 k-points): 6 s (bands at 10 k-points) and 12 s (bands at 35 k-points) on 4 vCPUs (AMD EPYC).", "PBE0 single point with band energies (24 atoms, 3×3×3 k-mesh, bands at 1 k-point): 14 s on 16 vCPUs (AMD EPYC).", "Together these used 60 vCPU-minutes."]}}